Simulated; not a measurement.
{"formula": "Ca3BN3", "space_group": "P4/mmm", "property": "point defect", "of": {"defect": "B vacancy"}, "method": {"name": "HSE06 supercell at one k-point, with the atoms held where r²SCAN left them after a search in PBEsol, and corrected for its size, with a higher spin's energy counted from its closed shell's by a second code", "program": "VASP 6.6.1, with our DFT code for the band gap and the permittivities, our DFT code for the energy of a higher spin against its closed shell, and pydefect 0.10.1 for the correction", "known_error": "This sort of defect wasn't checked systematically, but donors' levels deeper than 0.1 eV were 0.3 eV from measured ones on average, and anion vacancies' 0.5 eV; it binds localised holes less deeply than our study in r²SCAN, by up to 2 eV in the widest gaps. None of those checks against measurement had a state whose energy was counted from its closed shell's by a second code, as one is here."}, "notes": ["Charges from +1 to −3 were calculated, in a supercell of 56 atoms whose images lie 10.0 Å apart. There, at one mean-value k-point, away from Γ, VASP relaxed 20 defect structures with PBEsol, and then, with r²SCAN, the best at each charge that the defect held. A relaxation stops, often at its first step in the second functional, once it is predicted to gain under 4 meV more in the first or 8 meV in the second, and that gain is counted. One that runs out of steps may have up to 50 meV left. The size correction (after Kumagai and Oba) uses a static permittivity of 14.7 to 16.2 by axis.", "VASP then ran HSE06 on six of the defect's structures and on the perfect cell, with the atoms held. Those are the states that were stable in r²SCAN or might become so, and the hybrid hasn't tested any other charge. The valence-band top is the perfect cell's highest level, moved by r²SCAN's step from its k-point to the true top, and the gap of 1.3 eV is HSE06's by our DFT code."], "caution": "Some of these results are doubtful; see the notes after them.", "structure": {"cell": {"a": 3.548, "c": 8.108}, "sites": [["Ca", "1a", 0, 0, 0], ["Ca", "2h", 0.5, 0.5, 0.2771], ["B", "1b", 0, 0, 0.5], ["N", "1c", 0.5, 0.5, 0], ["N", "2g", 0, 0, 0.334]], "relaxed_in": "r²SCAN", "starting_structure": "a measured one from the Crystallography Open Database"}, "values": {"host_band_gap_eV": 1.33, "stable_charges": null, "transition_levels": [{"charges": "+1/0", "above_valence_band_eV": 0.79, "below_conduction_band_eV": 0.53}, {"charges": "0/-2", "above_valence_band_eV": null, "below_conduction_band_eV": null}, {"charges": "-2/-3", "above_valence_band_eV": 1.2, "below_conduction_band_eV": 0.13}]}, "ground_state": {"method": "r²SCAN", "program": "our DFT code", "energy_above_hull_meV_per_atom": 0, "magnetic_order": "none"}, "notes_on_the_results": {"notes": ["The study in r²SCAN has these doubts. The closed shell at a charge of −1 came out unstable beside a stable open one, from whose structure it wasn't started. So a lower form or spin of it may have been missed, and its energy and levels aren't settled. That charge may be the lowest in mid-gap, so the energy there isn't settled. The hybrid ran only on its structures, so a level beside a charge of −1 isn't settled here either.", "As the Fermi level rises through the gap, the defect's charge seems to go from +1 to 0, then −2, then −3. (+1/0) lies 0.79 eV above the valence-band top and 0.53 eV below the conduction-band bottom. (0/−2) isn't settled, and came out 0.92 eV above the valence-band top and 0.41 eV below the conduction-band bottom. It takes more than one electron at once (negative U), and there the charge −1 lies 0.30 eV higher. (−2/−3) lies 1.20 eV above the valence-band top and 0.13 eV below the conduction-band bottom.", "At a charge of −3, its 2 nearest N (at first 1.35 Å away) move about 0.45 Å outwards. At a charge of −2, with one unpaired electron and 82% of the atoms' spin on two N, its 2 nearest N (at first 1.35 Å away) move about 0.35 Å outwards. At a charge of 0, with one unpaired electron and 88% of the atoms' spin on two N, one N atom nearby moves 1.5 Å, into the empty site, and then has 1 N at 1.35 Å. At a charge of +1, with two unpaired electrons and 77% of the atoms' spin on two N, one N atom nearby moves 1.0 Å towards the site, and then has 1 N at 1.29 Å, while one other N atom moves 0.6 Å towards the site.", "Where a closed shell's last filled and first empty orbitals lay close in energy and were at least partly localised, our DFT code relaxed it in r²SCAN both without spin and as a triplet. For the charge of +1, where they lay 0.11 eV apart, the triplet was then relaxed in VASP too, and there it lies 0.62 eV lower than the closed shell, and so takes its place. Our DFT code then ran HSE06 on both spins, each held at its own structure in r²SCAN. The higher spin's energy is VASP's for the closed shell plus our DFT code's difference, and its atoms' spins are our DFT code's, by Hirshfeld's partition. In HSE06 the triplet at +1 is 0.56 eV lower than the closed shell, and takes its place. No state with opposed spins and no net moment was sought.", "With self-interaction taken out, the study in r²SCAN traps a hole 1.16 eV from the valence-band top, at a charge of −2. Methods can differ by half an eV or more on such a carrier, even on one structure.", "At a charge of −1 or above, the vacancy's holes can bond the anions around it in many ways. So further starting structures brought those anions together, or moved one towards the empty site. The most promising new structures, if any, were also relaxed in r²SCAN, and count where it finds them clearly lower. A still lower one isn't ruled out. That near the conduction-band bottom, and at so high a charge, (−2/−3) may not lie in the gap at all, given the error of the correction for the cell's size.", "Each charge's spin was chosen at a k-point that splits degenerate levels, and in PBEsol unless another came close there or a triplet was run as above, so a higher one may be the true one. Only the nearest neighbours are listed, so longer bonds may be left out.", "The remaining notes are on the crystal's structure and ground state.", "At its size, the gap in r²SCAN is typically 20 to 40% too narrow, by our tests, and can be under half the real one."]}, "run_times": {"this_property": ["Our DFT code, r²SCAN single point (7 atoms, 100 k-points): 6 s on 4 vCPUs (AMD EPYC).", "Our DFT code, HSE06 single point (7 atoms, 144 k-points): 15 s on 16 vCPUs (AMD EPYC).", "Our DFT code, r²SCAN single point with band energies (7 atoms, 216 k-points, bands at 4 k-points): 6 s on 4 vCPUs (AMD EPYC).", "Our DFT code, r²SCAN DFPT Γ-point phonons, permittivity and Born charges with their ground state (7 atoms, 216 k-points, further k-points of its own for the field's response): 26 s on 16 vCPUs (AMD EPYC).", "pydefect, finite-size charge corrections, 31 runs: 2 to 4 s each on 4 vCPUs, summing to 80 s.", "Our DFT code, r²SCAN relaxation of a supercell's atoms, to compare its spins, 2 runs (55 atoms, 1 k-point): 44 s (2 steps) and 3.5 min (spin-polarised, 7 steps) on 4 vCPUs (Intel Xeon).", "Our DFT code, HSE06 single point of a supercell, to compare its spins, 2 runs (55 atoms, 1 k-point): 61 s and 93 s (spin-polarised) on 4 vCPUs (Intel Xeon).", "Its runs, timed or not, include those on the perfect crystal, and the semilocal search for the defect's structures."]}}